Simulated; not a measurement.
{"formula": "La4Bi2S9", "space_group": "Pnma", "property": "point defect", "of": {"defect": "Sn on Bi's site", "site": ["Bi", "4c", 0.4344, 0.25, 0.4445]}, "method": {"name": "HSE06 supercell at one k-point, with the atoms held where r²SCAN+rVV10 left them after a search in PBEsol, and corrected for its size", "program": "VASP 6.6.1, with our DFT code for the band gap and the permittivities, and pydefect 0.10.1 for the correction"}, "notes": ["Only the nearest neighbours are listed, so longer bonds may be left out."], "caution": "Some of these results are doubtful; see the notes after them.", "structure": {"cell": {"a": 28.467, "b": 4.025, "c": 12.907}, "sites": [["La", "4c", 0.0509, 0.25, 0.2444], ["La", "4c", 0.1866, 0.25, 0.1124], ["La", "4c", 0.3075, 0.25, 0.9319], ["La", "4c", 0.3206, 0.25, 0.2674], ["Bi", "4c", 0.0606, 0.25, 0.5742], ["Bi", "4c", 0.4344, 0.25, 0.4445], ["S", "4c", 0.1341, 0.25, 0.9013], ["S", "4c", 0.1453, 0.25, 0.322], ["S", "4c", 0.1574, 0.25, 0.598], ["S", "4c", 0.2558, 0.25, 0.7358], ["S", "4c", 0.2687, 0.25, 0.469], ["S", "4c", 0.3881, 0.25, 0.6286], ["S", "4c", 0.4396, 0.25, 0.2115], ["S", "4c", 0.4602, 0.25, 0.9049], ["S", "4c", 0.4987, 0.25, 0.6119]], "relaxed_in": "r²SCAN+rVV10", "starting_structure": "a calculated one from the Materials Project"}, "values": {"host_band_gap_eV": 1.71, "stable_charges": [1, -1], "further_charges_may_be_stable": true, "transition_levels": [{"charges": "+1/-1", "above_valence_band_eV": 0.74, "below_conduction_band_eV": 0.97}]}, "ground_state": {"method": "r²SCAN+rVV10", "program": "our DFT code", "energy_above_hull_meV_per_atom": 13, "magnetic_order": "none"}, "notes_on_the_results": {"notes": ["Charges from +1 to −1 were calculated, in a supercell of 180 atoms whose images lie 12.1 Å apart. There, at one mean-value k-point, away from Γ, VASP relaxed ten defect structures with PBEsol, and then, with r²SCAN+rVV10, the best at each charge that the defect held. A relaxation stops, often at its first step in the second functional, once it is predicted to gain under 4 meV more in the first or 8 meV in the second, and that gain is counted. One that runs out of steps may have up to 50 meV left. The size correction (after Kumagai and Oba) uses a static permittivity of 23 to 30 by axis. Of two sites it is on the one that is lowest at a charge of −1, by 0.13 eV in PBEsol. Its other charges were started only there, and on another site its levels may differ.", "VASP then ran HSE06 on four of the defect's structures and on the perfect cell, with the atoms held. Those are the states that were stable in r²SCAN or might become so, and the hybrid hasn't tested any other charge. The valence-band top is the perfect cell's highest level, moved by r²SCAN's step from its k-point to the true top, and the gap of 1.7 eV is HSE06's by our DFT code. These values leave out spin–orbit coupling, which narrows the ground state's gap by 0.03 eV.", "As the Fermi level rises through the gap, the defect's charge goes from +1 to −1. (+1/−1) lies 0.74 eV above the valence-band top and 0.97 eV below the conduction-band bottom. It takes more than one electron at once, but there the charge 0 lies 0.03 eV higher, so near that a negative U isn't shown.", "Counting from the valence-band top, the study from r²SCAN+rVV10's energies, in the same gap, has (+1/0) at 0.78 eV; (0/−1) at 0.79 eV.", "At a charge of −1, it has 7 S at 2.72 to 3.03 Å, where Bi had 7 S at 2.72 to 3.01 Å. At a charge of +1, it has 7 S at 2.56 to 3.00 Å, where Bi had 7 S at 2.72 to 3.01 Å.", "Much of the conduction-band bottom lies on La, whose 4f levels r²SCAN+rVV10 misplaces, so the defect's levels are less sure than usual.", "The remaining notes are on the crystal's structure and ground state.", "Spin–orbit coupling narrows the gap in r²SCAN+rVV10 little, if at all. In our tests on such compounds of Pb, Bi or Po, that gap was typically 20 to 30% narrower than HSE06's, which may itself be too wide."], "on_the_method": {"known_error": "Twenty donors' levels were 0.13 eV from measured ones on average, but the eight deeper than 0.1 eV were 0.3 off and the worst 1.2."}}, "run_times": {"this_property": ["Our DFT code, r²SCAN single point, 2 runs (60 atoms): 23 s (10 k-points) and 47 s (28 k-points) on 16 vCPUs (AMD EPYC).", "Our DFT code, r²SCAN single point with band energies, 2 runs (60 atoms, 10 k-points): 35 s (bands at 9 k-points) and 99 s (bands at 40 k-points) on 16 vCPUs (AMD EPYC).", "Our DFT code, HSE06 single point (60 atoms, 6 k-points): 12 min on 32 vCPUs (AMD EPYC).", "Our DFT code, r²SCAN single point with band energies (60 atoms, 21 k-points, bands at 4 k-points): 21 s on 16 vCPUs (AMD EPYC).", "Our DFT code, r²SCAN DFPT Γ-point phonons, permittivity and Born charges with their ground state (60 atoms, 16 k-points, further k-points of its own for the field's response): 15 min on 16 vCPUs (AMD EPYC).", "pydefect, finite-size charge corrections, 18 runs: 2 to 10 s each on 4 vCPUs, summing to 70 s.", "Its runs, timed or not, include those on the perfect crystal, and the semilocal search for the defect's structures."]}}